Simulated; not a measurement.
{"formula": "Gd(OH)Se", "space_group": "P2_1/m", "property": "magnetic ground state among collinear orders", "method": {"name": "r²SCAN", "program": "dft", "known_error": "On compounds whose moments are Gd's in our tests, it told rightly whether a magnet has a net moment or is an antiferromagnet in 74 of 88, and gave a net moment to 14 of the 68 antiferromagnets. Its competing phases and elements may have used any of our builds. Put on one zero, their energies agreed within 0.13 meV per atom in nine of ten, but about one magnetic run in fifty ended in another state."}, "notes": ["The moments are spins alone, and a site's is that within a sphere whose radius is about 0.4 of its atom's shortest bond.", "The gap in r²SCAN is typically 20 to 30% too narrow, by our tests."], "caution": "Some of these results are doubtful; see the notes after them.", "values": {"magnetic_order": "antiferromagnetic", "kind_of_order_is_decided_in_this_method": true, "net_moment_μB_per_formula_unit": 0.0, "site_moments_μB": {"Gd": [6.89, -6.89]}, "list_of_orders": [{"order": "the ground state's order (spins opposed in half of the Gd–Gd pairs at 3.91 Å, half at 4.38 Å, all at 5.76 Å and none at 6.52 Å)", "energy_meV_per_magnetic_atom": -3.3}, {"order": "spins opposed in half of the Gd–Gd pairs at 3.91 Å, half at 4.38 Å, all at 5.76 Å and all at 6.52 Å", "energy_meV_per_magnetic_atom": -3.3}, {"order": "spins opposed in none of the Gd–Gd pairs at 3.91 Å, half at 4.38 Å, all at 5.76 Å and none at 6.52 Å", "energy_meV_per_magnetic_atom": -2.8}, {"order": "spins opposed in all of the Gd–Gd pairs at 3.91 Å, half at 4.38 Å, all at 5.76 Å and none at 6.52 Å", "energy_meV_per_magnetic_atom": -2.8}, {"order": "parallel spins", "energy_meV_per_magnetic_atom": 0}]}, "structure": {"cell": {"a": 5.757, "b": 4.063, "c": 6.519, "beta": 114.31}, "sites": [["Gd", "2e", 0.1478, 0.25, 0.2808], ["O", "2e", 0.8297, 0.25, 0.9055], ["H", "2e", 0.6567, 0.25, 0.8959], ["Se", "2e", 0.6862, 0.25, 0.3539]], "relaxed_in": "r²SCAN", "starting_structure": "a calculated one, made by putting other elements into a structure from the Materials Project or the Crystallography Open Database and relaxing it with the learned potential PET-OMat"}, "ground_state": {"method": "r²SCAN", "program": "dft", "energy_above_hull_meV_per_atom": 0}, "notes_on_the_results": {"notes": ["By their coarse meshes of k-points, the list's energies can be several meV off.", "Spins are opposed in half of the Gd–Gd pairs at 3.91 Å and in all at 4.06 Å. The pairs that Se bridges at over 140° are Gd–Se–Gd at 5.76 Å (163°), all opposed.", "This is the lowest state found from 12 collinear starts. The list's distances and energies, per Gd, are from rougher runs with fewer k-points, on the structure relaxed from parallel spins. With the full k-points, and relaxed only where that promised a gain, this state lies 3.3 meV per Gd below parallel spins. Relaxing this order promised next to no gain, so its structure is the one to which the parallel start relaxed. The list leaves out further states, from −2.8 up."]}}